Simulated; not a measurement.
{"formula": "Co2B2O5", "space_group": "P-1", "property": "electronic permittivity and Born charges", "method": {"name": "HSE06 perturbation theory, with the ions held, on the structure from r²SCAN+U (U = 2.3 eV on Co), in its magnetic order", "program": "dft", "known_error": "In our tests of HSE06 on 15 magnetic insulators, beside four in which it gave no value or didn't finish, the electronic permittivity was typically 6% from the measured one, and no crystal's mean error was much over 10%, except in two compounds of Eu, whose values were 20 and 51% too high."}, "notes": ["The indices and the reflectance, at normal incidence, hold well below the gap and above the vibrations, and the polarisability is by Clausius and Mossotti's relation. A single permittivity is a mean over directions, and the single index and the reflectance follow from the mean electronic permittivity. The principal indices are listed lowest first, and the birefringence is their spread.", "Tensors have x along a and y in the plane of a and b, and a Born tensor is that of the atom at its site's listed position, with a row for each direction of the field. An element's sites are numbered in the structure's order.", "The structure's stability wasn't tested in HSE06.", "The remaining notes are on the crystal's structure and ground state.", "In our tests on oxides, the gap in r²SCAN with a U missed measured ones by 0.5 eV on average, and was about as often too wide as too narrow.", "r²SCAN+U can choose the wrong magnetic order, or give one to a crystal that really has none."], "structure": {"cell": {"a": 3.173, "b": 6.168, "c": 9.256, "alpha": 104.41, "beta": 90.57, "gamma": 92.02}, "sites": [["Co", "2i", 0.2284, 0.2175, 0.3593], ["Co", "2i", 0.2633, 0.6278, 0.8996], ["B", "2i", 0.1652, 0.1176, 0.8296], ["B", "2i", 0.1994, 0.6823, 0.354], ["O", "2i", 0.0617, 0.8618, 0.2992], ["O", "2i", 0.2416, 0.4783, 0.2558], ["O", "2i", 0.238, 0.3011, 0.945], ["O", "2i", 0.271, 0.7209, 0.5017], ["O", "2i", 0.2834, 0.9057, 0.8173]], "relaxed_in": "r²SCAN+U (U = 2.3 eV on Co)", "starting_structure": "a measured one from the Crystallography Open Database"}, "values": {"electronic_permittivity": 3.26, "refractive_index": 1.8, "principal_refractive_indices": [1.745, 1.82, 1.846], "birefringence": 0.101, "reflectance_below_the_gap": 0.082, "electronic_polarisability_Å3_per_formula_unit": 8.98, "electronic_permittivity_tensor": [[3.12, -0.08, 0.08], [-0.08, 3.3, 0.08], [0.08, 0.08, 3.35]], "born_charges_e": [{"site": "Co1", "mean": 2.25, "tensor": [[2.37, 0.08, 0.04], [0.07, 2.17, 0.17], [0.04, 0.1, 2.22]]}, {"site": "Co2", "mean": 2.29, "tensor": [[2.28, -0.01, 0.04], [-0.01, 2.24, -0.2], [0.01, -0.21, 2.34]]}, {"site": "B1", "mean": 2.33, "tensor": [[1.5, -0.45, 0.6], [-0.57, 2.98, 0.46], [0.52, 0.77, 2.53]]}, {"site": "B2", "mean": 2.33, "tensor": [[1.03, -0.57, 0.22], [-0.58, 2.79, 0.17], [0.27, -0.02, 3.16]]}, {"site": "O1", "mean": -1.84, "tensor": [[-1.29, 0.45, -0.59], [0.48, -2.39, 0.56], [-0.59, 0.49, -1.83]]}, {"site": "O2", "mean": -1.83, "tensor": [[-1.36, 0.18, 0.07], [0.15, -2.1, -0.45], [0.05, -0.42, -2.01]]}, {"site": "O3", "mean": -1.86, "tensor": [[-1.46, -0.06, -0.15], [-0.03, -1.88, -0.53], [-0.12, -0.57, -2.23]]}, {"site": "O4", "mean": -1.82, "tensor": [[-1.61, 0.05, -0.21], [0.08, -1.14, -0.04], [-0.16, 0.03, -2.71]]}, {"site": "O5", "mean": -1.86, "tensor": [[-1.47, 0.34, -0.02], [0.4, -2.66, -0.14], [-0.02, -0.17, -1.46]]}]}, "measured": ["Measured: refractive index 1.82 (at 589 nm, least principal value).", "Measured: refractive index 1.86 (at 589 nm, greatest principal value)."], "ground_state": {"method": "r²SCAN+U", "program": "dft", "energy_above_hull_meV_per_atom": 24, "magnetic_order": "antiferromagnetic"}, "run_times": {"this_property": ["HSE06 single point (36 atoms, 12 k-points, spin-polarised): 9.9 min on 16 vCPUs (AMD EPYC).", "HSE06 DFPT permittivity and Born charges with their ground state (36 atoms, 12 k-points, spin-polarised): 43 min on 32 vCPUs (AMD EPYC).", "Together these used 25 vCPU-hours."]}}